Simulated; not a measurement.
{"formula": "Sc4Sb2PSe", "space_group": "P2/m", "property": "optical response and colour of a metal", "method": {"name": "r²SCAN", "program": "dft", "known_error": "In our tests on 21 metals, its reflectance near 633 nm missed the measured one by 4 percentage points in the median, but by 19 to 28 in copper, TiN and AuAl₂, and in an earlier test by 38 in VN."}, "notes": ["The spectrum is that of independent particles, without local fields or spin–orbit coupling. The free electrons' damping isn't calculated, but taken as 0.1 eV. The transitions between bands are smeared by 0.1 eV, and their lifetimes, which would smooth peaks and dips, are left out.", "A reflectance is a flat surface's at normal incidence, and the colour is that of its mirror reflection in daylight. They and ε are means over polarisations. The film is free-standing and has that mean ε, and the sunlight is AM1.5G. The sphere is far smaller than the wavelength, and a value for a range is a mean over photon energy.", "The lowest plasmon is taken as the first energy at which ε₁ rises through zero with an ε₂ under 2, or under 5 if that zero is sharp. The strongest peak of energy loss can lie far higher. Over 8 eV ε₁ often grazes zero, so the plasmon can be many eV wide, and another zero could have counted. Its energy hasn't been tested against measurement."], "structure": {"cell": {"a": 6.869, "b": 3.96, "c": 6.95, "beta": 109.08}, "sites": [["Sc", "2m", 0.2331, 0, 0.7258], ["Sc", "2n", 0.246, 0.5, 0.2682], ["Sb", "1a", 0, 0, 0], ["Sb", "1e", 0.5, 0.5, 0], ["P", "1f", 0, 0.5, 0.5], ["Se", "1g", 0.5, 0, 0.5]], "relaxed_in": "r²SCAN", "starting_structure": "a calculated one from the Alexandria database"}, "values": {"unscreened_plasma_energy_of_free_electrons_eV": 3.53, "least_unscreened_plasma_energy_over_polarisations_eV": 3.34, "polarisation_of_plasmon_and_onset": "none, as they are those of the mean ε", "lowest_plasmon_eV": 16.71, "interband_onset_eV": null, "reflectance_percent": {"450 nm": 42, "550 nm": 37, "633 nm": 36, "650 nm": 37}, "permittivity_at_633_nm": {"ε1": 6.8, "ε2": 10}, "interband_ε2": {"0.5 eV": 4.5, "0.75 eV": 7.8, "1 eV": 9.2, "1.25 eV": 11, "1.5 eV": 11, "2 eV": 10, "3 eV": 12, "5 eV": 8.0}, "colour_CIELAB": {"L*": 68, "a*": 0, "b*": -5, "C*": 5}, "sunlight_absorbed_by_an_opaque_piece_percent": 59, "daylight_through_a_10_nm_film_percent": 37, "width_of_hyperbolic_range_eV": 0.0, "absorption_of_a_small_sphere_in_water_um2_per_um3": {"400 to 700 nm": 13, "700 to 1350 nm": 7.1}, "mean_interband_ε2_from_800_to_2500_nm": 9.0}, "ground_state": {"method": "r²SCAN", "program": "dft", "energy_above_hull_meV_per_atom": 55, "magnetic_order": "none"}, "notes_on_the_results": {"notes": ["The free electrons' plasma energy is 3.53 eV (3.6 along b, 3.6 at 6° from a and 3.3 nearly perpendicular to the ab plane). The mean ε₁ first rises through zero at 0.82 eV, but with an ε₂ of 10 that is too damped to count as a plasmon. The lowest zero that is sharp, or has little loss, is the plasmon at 16.71 eV.", "Up to 8 eV, the mean ε₂ of the transitions between bands has local peaks of 12 at 1.6 eV and 13 at 2.7 eV. It is already over 1 at 0.3 eV, the lowest energy that is looked at, so no onset is given. A clear window, in which it stays under 1 just above the plasmon, is looked for only where the plasmon lies under 5 eV.", "At 633 nm, by axis, ε is 6.2 + 8.5i along b, 6.2 + 8.3i along a and 8.1 + 14i perpendicular to the ab plane. Depending on the polarisation, the reflectance runs from 33 to 43%, a contrast of 10 points.", "The absorption of a small sphere of it in water has no strong, clear peak between 0.5 and 5 eV, but rises to 56 μm² per μm³ by 5 eV. The sphere's plasmon needs ε₁ near −3.5 and a small ε₂.", "From 4.88 eV to 5.59 eV, ε₁ is negative for one polarisation and positive for another, and that is the widest of several such stretches. But to count as hyperbolic it has to be larger in size than ε₂ in both, and no such range is 0.05 eV wide. Within that stretch it comes nearest at 5.28 eV, where ε is −0.65 + 7.6i at 15° from c and 0.34 + 7.6i along b."]}, "run_times": {"this_property": ["r²SCAN single point with independent-particle optics (8 atoms, 336 k-points, 168-point k-mesh for the optics, 120 bands, k·p interpolation between the k-points): 1.7 min on 4 vCPUs (AMD EPYC)."]}}